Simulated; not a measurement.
{"formula": "Ba4SrSn5O15", "space_group": "P4/mmm", "property": "effective masses", "method": {"name": "r²SCAN without spin–orbit coupling or phonons, as the bare bands' conductivity masses, averaged over each edge's carriers at 300 K", "program": "The DFT code and BoltzTraP2 26.3.1", "known_error": "In our tests against HSE06 with spin–orbit coupling, r²SCAN's mean masses were 8% off for the electrons of 12 semiconductors and 13% off for the holes of nine, which were mostly too light."}, "notes": ["A carrier's mass is the harmonic mean over directions.", "The distance to the next band is the least at one k-point, among the states within 0.1 eV of the edge.", "The calculated cell is nearly 5 copies of a smaller one. That folds the bands, so the next band can be the same one, brought from another wavevector.", "The remaining notes are on the crystal's structure and ground state.", "The gap of an oxide of Zn, Cd, In or tetravalent Sn in r²SCAN is often half the real one."], "values": {"electron_mass_mₑ": 0.21, "electron_density_of_states_mass_mₑ": 0.21, "effective_density_of_conduction_states_at_300_K_per_cm3": 2.3e+18, "distance_to_the_next_conduction_band_eV": 0.89, "hole_mass_mₑ": 2.6, "hole_masses_by_direction_mₑ": {"in the ab plane": 1.9, "along c": 7.4}, "hole_density_of_states_mass_mₑ": 3.4, "effective_density_of_valence_states_at_300_K_per_cm3": 1.6e+20, "distance_to_the_next_valence_band_eV": 0.0}, "structure": {"cell": {"a": 4.117, "c": 20.585}, "sites": [["Ba", "2g", 0, 0, 0.1979], ["Ba", "2g", 0, 0, 0.3994], ["Sr", "1a", 0, 0, 0], ["Sn", "1d", 0.5, 0.5, 0.5], ["Sn", "2h", 0.5, 0.5, 0.098], ["Sn", "2h", 0.5, 0.5, 0.2989], ["O", "1c", 0.5, 0.5, 0], ["O", "2e", 0, 0.5, 0.5], ["O", "2h", 0.5, 0.5, 0.1985], ["O", "2h", 0.5, 0.5, 0.3995], ["O", "4i", 0, 0.5, 0.0963], ["O", "4i", 0, 0.5, 0.2988]], "relaxed_in": "r²SCAN", "starting_structure": "a calculated one from the Materials Project"}, "ground_state": {"method": "r²SCAN", "program": "dft", "energy_above_hull_meV_per_atom": 7, "magnetic_order": "none"}, "run_times": {"this_property": ["r²SCAN single point with band energies, 6 runs (25 atoms, 32 k-points): from 9 s (bands at 44 k-points) to 53 s (bands at 320 k-points) on 16 vCPUs (AMD EPYC), summing to 2.8 min.", "r²SCAN single point with band energies (25 atoms, 32 k-points, bands at 1 k-point): 15 s on 4 vCPUs (AMD EPYC).", "BoltzTraP2, band interpolation and Boltzmann transport (25 atoms, 12 bands, 307 irreducible k-points): 12 s on 4 vCPUs (AMD EPYC).", "Together these used 47 vCPU-minutes."]}}